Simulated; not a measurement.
{"formula": "Al2O3", "space_group": "C2/m", "property": "thermal expansion", "method": {"name": "the quasi-harmonic approximation to first order (Grüneisen's relation), by finite displacements in r²SCAN", "program": "The DFT code for the forces and stresses, with our own scripts for the phonons and their sums", "known_error": "In our test of r²SCAN on 31 insulators without moments, mostly simple and all bonded in three dimensions, the mean coefficient near 300 K was typically 9% from the measured one, and nine in ten were within 20%, while the seven whose axes were compared, all uniaxial, were typically 1 × 10⁻⁶/K off along an axis and 4 at worst, which a crystal that expands more may exceed."}, "notes": ["The phonons are frozen waves at 6 special wavevectors, in supercells of up to 40 atoms, with the crystal pulled and pushed by up to 0.8%.", "The modes and the stiffness are kept as at 0 K, so above 300 K a real crystal's coefficient usually rises further than these do.", "The full quasi-harmonic approximation, which lets the crystal soften as it swells and here, as a simplification, takes each frequency as a straight line in the strain, tends to overshoot in insulators.", "The listed modes are at the volume of 0 K, and their Grüneisen parameters are for pressure from all sides. A single mode's is less sure than a group's, above all at a low frequency.", "Left out are defects, melting and other changes of phase, and any anharmonicity beyond the modes' shift with strain.", "A mean coefficient is over the directions, and at one temperature unless a range is named. The bulk moduli are Reuss's bound. Those at 0 and 300 K are the static lattice's at those temperatures' volumes, so they have only the softening that comes from swelling. The modes are grouped by frequency, and their Grüneisen parameters are weighted by heat capacity. Those, the thermal pressures and any compliances are at the volume of 0 K with zero-point motion, and the mean coefficient is the thermal pressure over three times the modulus there.", "Wavevectors q are in the reciprocal axes of the conventional cell.", "The remaining notes are on the crystal's structure and ground state.", "A real form can lie above another if it is made at high pressure or temperature. DFT can also misrank two forms, as r²SCAN puts rutile above anatase, and hcp Co above bcc.", "The gap in r²SCAN is typically 20 to 30% too narrow, by our tests."], "caution": "Some of these results are doubtful; see the notes after them.", "values": {"mean_linear_expansion_at_300_K_1e-6_per_K": 4.5, "expansion_by_axis_at_300_K_1e-6_per_K": {"a": 3.3, "b": 5.6, "c": 4.7}, "principal_expansions_at_300_K_1e-6_per_K": [3.2, 4.7, 5.6], "mean_linear_expansion_by_temperature_1e-6_per_K": {"100 K": null, "200 K": 2.9, "300 K": 4.5, "400 K": 5.5, "500 K": 6.1, "700 K": 6.7, "1000 K": 7.1, "1300 K": 7.2}, "mean_linear_expansion_from_300_to_1000_K_1e-6_per_K": 6.4, "fully_quasi_harmonic_expansion_at_300_K_1e-6_per_K": 4.6, "mean_gruneisen_parameter_at_300_K": 0.96, "mean_frequency_by_third_of_the_modes_cm-1": {"lowest": 274, "middle": 469, "highest": 742}, "gruneisen_parameter_by_third_of_the_modes": {"lowest": 0.7, "middle": 1.1, "highest": 1.2}, "part_of_mean_expansion_by_third_of_the_modes_1e-6_per_K": {"lowest": 1.5, "middle": 1.8, "highest": 1.2}, "thermal_pressure_at_300_K_MPa_per_K": 2.7, "zero_point_swelling_percent_of_volume": 0.85, "volume_at_300_K_Å3_per_atom": 9.46, "density_at_300_K_g_per_cm3": 3.58, "static_bulk_modulus_GPa": 204, "bulk_modulus_at_0_K_GPa": 199, "bulk_modulus_at_300_K_GPa": 198, "heat_capacity_at_constant_pressure_at_300_K_J_per_K_mol_atoms": 16.0, "specific_heat_at_300_K_J_per_g_K": 0.784, "calculated_wavevectors": [{"at": "q = (1, 0, 0)", "percent_of_zone": 12.5, "modes_as_cm-1_and_gruneisen_parameter": [[145, 1.1], [148, 0.0], [177, 1.15], [187, 0.21], [199, -0.28], [213, 1.12], [247, 0.76], [276, 1.32], [307, 0.34], [328, 1.17], [329, -0.21], [340, 2.02], [395, 1.63], [405, 1.12], [417, 1.51], [479, 0.73], [505, 1.31], [526, 1.42], [555, 0.89], [579, 1.57], [600, 1.03], [629, 1.04], [701, 1.62], [747, 1.54], [758, 1.01], [772, 1.0], [779, 1.0], [791, 1.19], [845, 1.05], [916, 1.01]]}, {"at": "q = (1, 0, 1/2)", "percent_of_zone": 12.5, "modes_as_cm-1_and_gruneisen_parameter": [[120, 0.9], [135, -0.8], [192, -0.76], [198, -0.21], [233, 1.62], [233, 0.33], [236, 1.6], [290, 1.06], [306, 0.79], [353, 1.88], [372, 1.17], [399, 0.71], [410, 1.16], [422, 1.12], [454, 1.19], [455, 1.56], [488, 0.9], [512, 1.43], [517, 1.32], [527, 1.12], [567, 0.57], [568, 1.52], [706, 1.39], [734, 1.34], [775, 1.01], [775, 1.32], [777, 0.99], [830, 1.12], [861, 1.01], [919, 1.07]]}, {"at": "q = (3/4, 1/4, 0)", "percent_of_zone": 25.0, "modes_as_cm-1_and_gruneisen_parameter": [[173, 1.13], [181, 0.95], [215, 1.08], [227, 0.62], [281, 0.48], [306, 0.25], [324, 0.5], [332, 0.56], [339, 0.61], [388, 0.88], [396, 1.42], [418, 1.37], [437, 1.48], [441, 0.78], [445, 1.45], [459, 1.15], [489, 0.96], [499, 1.09], [529, 1.05], [571, 0.62], [593, 1.39], [623, 1.32], [683, 1.72], [702, 1.33], [737, 1.59], [760, 1.3], [793, 1.17], [810, 0.95], [832, 1.03], [881, 0.82]]}, {"at": "q = (3/4, 1/4, −1/2)", "percent_of_zone": 25.0, "modes_as_cm-1_and_gruneisen_parameter": [[214, 0.52], [221, 0.39], [232, 0.53], [265, 0.9], [288, 0.75], [305, 1.22], [312, 0.63], [357, 0.84], [362, 0.95], [382, 1.17], [392, 0.62], [400, 0.97], [422, 1.14], [441, 1.13], [451, 0.98], [461, 1.67], [493, 1.21], [504, 0.99], [518, 0.98], [537, 0.92], [589, 1.37], [607, 1.33], [681, 1.49], [718, 1.37], [725, 1.42], [740, 1.29], [801, 1.18], [825, 0.92], [848, 0.95], [880, 1.02]]}, {"at": "q = (1/2, 1/2, 0)", "percent_of_zone": 12.5, "modes_as_cm-1_and_gruneisen_parameter": [[231, 0.13], [265, -0.11], [273, 1.8], [274, 1.43], [289, -0.15], [307, 1.31], [326, 1.21], [341, 0.73], [354, 0.88], [359, 0.59], [399, 0.63], [401, 0.61], [440, 0.98], [451, 1.28], [493, 1.18], [497, 1.23], [524, 1.45], [553, 1.12], [553, 0.93], [596, 1.11], [632, 1.37], [640, 0.84], [705, 1.64], [705, 1.63], [738, 1.38], [757, 1.06], [772, 1.04], [778, 1.2], [781, 1.11], [815, 0.9]]}, {"at": "q = (1/2, 1/2, 1/2)", "percent_of_zone": 12.5, "modes_as_cm-1_and_gruneisen_parameter": [[231, -0.06], [264, 0.17], [275, 0.72], [283, 0.58], [321, 0.57], [328, 1.02], [344, 1.29], [350, 1.05], [353, 0.83], [374, 0.66], [382, 0.01], [411, 0.34], [439, 1.13], [449, 1.57], [463, 1.6], [471, 2.08], [548, 1.47], [551, 0.82], [569, 1.34], [579, 1.22], [632, 1.18], [635, 0.69], [680, 1.42], [685, 1.42], [742, 1.2], [743, 1.23], [778, 1.02], [782, 1.09], [819, 1.18], [819, 1.11]]}]}, "measured": ["Measured on Al2O3 (phase not stated): Grüneisen parameter 1.32 (300 K).", "Measured on Al2O3 (α, rhombohedral, R-3c): Grüneisen parameter 1.32 (high-temperature value, thermal expansion).", "Measured on Al2O3 (corundum, R-3c): bulk modulus 253 GPa (isothermal, ruby, powder XRD).", "Measured on Al2O3 (corundum, R-3c): bulk modulus 251 GPa.", "Measured on Al2O3 (phase not stated): bulk modulus 252 GPa (300 K, isothermal).", "Measured: density 3.56 g/cm³ (θ, 293 K).", "Measured: density 3.69 g/cm³ (θ).", "Measured: density 3.56 g/cm³ (θ, monoclinic).", "Measured on Al2O3 (R-3c): heat capacity 78 J/(mol K) (ceramic, 99% alumina).", "Measured on Al2O3 (phase not stated): heat capacity 79 J/(mol K).", "Measured on Al2O3 (α (sapphire), R-3c): heat capacity 77 J/(mol K) (single crystal).", "Measured on Al2O3 (hexagonal-rhombohedral, R-3c): linear thermal expansion coefficient 7.5 10⁻⁶/K (ceramic, 323 to 673 K).", "Measured on Al2O3 (phase not stated): linear thermal expansion coefficient 7.96 10⁻⁶/K (single crystal, in the basal plane, 273 to 1400 K).", "Measured on Al2O3 (α, R-3c): linear thermal expansion coefficient 9 10⁻⁶/K (single crystal, along c, 298 to 1273 K).", "Measured on Al2O3 (phase not stated): linear thermal expansion coefficient 8.3 10⁻⁶/K (reinforcement).", "Measured on Al2O3 (phase not stated): linear thermal expansion coefficient 8.3 10⁻⁶/K (in the basal plane, typical value).", "Measured on Al2O3 (phase not stated): linear thermal expansion coefficient 9 10⁻⁶/K (single crystal, along c, average coefficient).", "Measured on Al2O3 (sapphire, R-3c): linear thermal expansion coefficient 6.7 10⁻⁶/K.", "Measured on Al2O3 (sapphire, R-3c): linear thermal expansion coefficient 7.3 10⁻⁶/K (in the basal plane).", "Measured on Al2O3 (sapphire, R-3c): linear thermal expansion coefficient 7 10⁻⁶/K (single crystal, along c).", "Measured: volume 9.37 Å³/atom (diffraction)."], "structure": {"cell": {"a": 11.809, "b": 2.91, "c": 5.62, "beta": 104.05}, "sites": [["Al", "4i", 0.0904, 0, 0.2957], ["Al", "4i", 0.342, 0, 0.1828], ["O", "4i", 0.1606, 0, 0.6089], ["O", "4i", 0.1735, 0, 0.067], ["O", "4i", 0.4952, 0, 0.7573]], "relaxed_in": "r²SCAN", "starting_structure": "a measured one from the Crystallography Open Database"}, "ground_state": {"method": "r²SCAN", "program": "dft", "energy_above_hull_meV_per_atom": 21, "magnetic_order": "none"}, "notes_on_the_results": {"notes": ["As a check, a set that samples the zone more coarsely (2 special wavevectors, in supercells of up to 20 atoms) gives a mean coefficient of 4.5 × 10⁻⁶/K and a mean Grüneisen parameter of 0.97. In one direction the two sets' coefficients differ by up to 0.3 × 10⁻⁶/K. Both sets were chosen by the learned potentials PET-OMAD and PET-MAD, which give 5.7 and 5.6 × 10⁻⁶/K for the mean coefficient, on structures that the potentials relaxed and DFT didn't.", "At 100 K these wavevectors give a mean coefficient of 0.7 × 10⁻⁶/K, which may be far off and isn't counted as a result, since they stand poorly for the lowest modes.", "In the coarser set of wavevectors, the Grüneisen parameters of the groups of modes differ by up to 0.08, and their mean frequencies by up to 2%.", "Modes with a negative Grüneisen parameter cancel 2% of what the rest adds to the mean coefficient. In the coarser set that share is 1%.", "In so low a symmetry the expansion's principal directions needn't be the cell's axes. That of the lowest coefficient lies at 13° to a, 90° to b and 89° to c, and that of the highest at 90° to a, 0° to b and 90° to c. At the rate that holds at 300 K, β changes by +0.02° for each 1000 K.", "In DFT the crystal has no imaginary mode at the wavevectors that were calculated for these numbers, near the volume that zero-point motion gives it. It is stable throughout the zone in the learned potentials PET-OMAD, PET-MAD and PET-OMat, on structures that the potentials relaxed and DFT didn't.", "A separate calculation of its harmonic spectrum, by frozen waves, found no imaginary mode at its own wavevectors.", "The remaining notes are on the crystal's structure and ground state.", "The crystal lies 21 meV per atom above another structure of this formula, a measured one (COD 2300448) in space group R-3c."]}, "run_times": {"this_property": ["The learned potential PET-OMAD, relaxation, and quasi-harmonic phonons in supercells (10-atom unit cell): 6.4 min on 4 vCPUs (AMD EPYC).", "The learned potential PET-MAD, relaxation, and quasi-harmonic phonons in supercells (10-atom unit cell): 6.6 min on 4 vCPUs (AMD EPYC).", "The learned potential PET-OMat, relaxation, and quasi-harmonic phonons in supercells (10-atom unit cell): 4.2 min on 4 vCPUs (AMD EPYC).", "r²SCAN single point, 548 runs: from 7 s (10 atoms, 270 k-points) to 25 s (20 atoms, 60 k-points) on 4 vCPUs (AMD EPYC), summing to 2.4 h.", "r²SCAN single point, 240 runs (40 atoms): from 6 s (24 k-points) to 17 s (36 k-points, 529 eV cutoff) on 16 vCPUs (AMD EPYC), summing to 43 min.", "Together these used 22 vCPU-hours."]}}